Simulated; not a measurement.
{"formula": "HfNi4Ga", "space_group": "F-43m", "property": "Bader charges", "method": {"name": "r²SCAN, with Bader's analysis of the density", "program": "our DFT code", "known_error": "In our tests on over 100 crystals, our DFT code's and VASP's mean charges of an element differed by 0.01 e in the median, and by about 0.3 e at most, in perchlorates, where our DFT code's match a calculation with all the electrons."}, "notes": ["A Bader charge is not an oxidation state: in a salt it's usually smaller, and in an alloy it also counts how the atoms share the space.", "Our own script averages the atoms' charges, and gives any maximum of the density on a bond between two like atoms of a non-metal or metalloid to those atoms.", "Electrons between the atoms, as in an electride, count as an atom's unless the density has a maximum there.", "The values leave out spin–orbit coupling."], "values": {"mean_charges_e": {"Hf": 1.66, "Ni": -0.45, "Ga": 0.14}, "mean_basin_volumes_Å3": {"Hf": 12.8, "Ni": 12.2, "Ga": 13.9}}, "structure": {"cell": {"a": 6.704}, "sites": [["Hf", "4a", 0, 0, 0], ["Ni", "16e", 0.6245, 0.6245, 0.6245], ["Ga", "4c", 0.25, 0.25, 0.25]], "relaxed_in": "r²SCAN", "starting_structure": "a calculated one from the Alexandria database"}, "ground_state": {"method": "r²SCAN", "program": "our DFT code", "energy_above_hull_meV_per_atom": 57, "magnetic_order": "none"}, "run_times": {"this_property": ["Our DFT code, r²SCAN single point with Bader charges (6 atoms, 11×11×11 k-mesh): 22 s on 4 vCPUs (AMD EPYC)."]}}